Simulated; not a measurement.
{"material": "amorphous SiO₂/largely crystalline HfO₂ with an oxide layer of 75% Sr and 25% Eu", "family": "dipole layers between amorphous silica and largely crystalline hafnia", "design": {"dopant": "Eu", "codopant": "Sr", "share": 75}, "added_cations_1e14_per_cm2": {"Eu": 1.81, "Sr": 5.44}, "method": "Learned potentials made this structure. NEP89 quenched the two films, and PET-MAD relaxed them, and then, with every mass set to 25 u, melted the middle of the stack at 5000 K, held it at 3200 K for 4.5 ps, cooled it to 1400 K in 9 ps and then to 100 K, and relaxed it. r²SCAN in VASP at 420 eV (PAW, Γ point, dipole correction) then relaxed it for up to 12 steps, towards 0.12 eV/Å. Atoms tagged 0 stayed where the potentials put them, and those tagged 2 moved as one body. A threshold shift is the vacuum step of a blank, which is the same stack with a layer of HfO₂, less this stack's. The learned potential is poor for open 4f shells, so it melted Y in place of Eu, and only the DFT relaxation tells the two apart. There Eu is trivalent, with its 4f electrons held in the core, so their levels are left out of the gap. Our DFT code has no PAW file of Eu, Gd or Yb with 4f in the core, so VASP calculated these cells. The undoped ones are our DFT code's.", "check_against_measurements": "This method missed its check: for six elements, differences between mean shifts were 0.32 V off, where 0.25 was allowed and predicting no change gives 0.44. That supports a large change's direction, and not its size. The other quantities are unchecked. No measured shift was compared for Eu. Measured with Sr alone, in other stacks: the most negative of five caps of unknown dose (Kirsch et al., Applied Physics Letters, 2008), whose shifts were 0.25 to 0.6 V in size (Sivasubramani et al., VLSI Symposium 2007).", "limits": "There is no silicon channel, gate metal or fixed charge, and the layer was put at the interface by hand. The potentials have no explicit long-range electrostatics. PET-MAD's energies favour large dipoles more than r²SCAN's do, so it probably exaggerates differences between layers. The slab's free faces can set its gap. The melt's height is fixed by an assumed volume for each oxide, which the added thickness mostly repeats.", "note": "This is one small glass. Its step scatters from glass to glass by 0.6 to 1.2 V, depending on the layer, so only the mean of many is a prediction. A state's shares are of its weight inside VASP's PAW spheres, and another division would give other shares.", "zero_of_the_shifts": "The blank only adds HfO₂ to HfO₂, which should shift nothing, yet its vacuum step lies 0.26 ± 0.05 V from that of the stack with no layer, for an unknown cause. So the zero of these shifts is unsure by about that much, and those from the blank were mostly more negative than the measured ones.", "threshold_shift_of_all_cells_V": {"mean": -1.008, "standard_error": 0.083, "cells": 128, "mean_from_the_stack_with_no_layer": -0.743}, "r2SCAN": {"vacuum_step_hafnia_less_silica_eV": -0.721, "slab_gap_eV": 4.357, "highest_filled_state_shares": {"Si": 0.0, "O": 0.92, "Hf": 0.04, "Sr": 0.01, "Eu": 0.03}, "lowest_empty_state_shares": {"Si": 0.0, "O": 0.14, "Hf": 0.86, "Sr": 0.0, "Eu": 0.0}, "threshold_shift_V": -0.884, "largest_force_left_eV_per_angstrom": 0.23, "dopants": {"Eu": {"effective_coordination_number": 6.34, "oxygen_bond_angstrom": 2.336, "share_of_its_oxygens_on_Si": 0.46, "share_of_its_oxygens_on_Hf": 0.77}, "Sr": {"effective_coordination_number": 5.07, "oxygen_bond_angstrom": 2.507, "share_of_its_oxygens_on_Si": 0.5, "share_of_its_oxygens_on_Hf": 0.57}}, "Si_O_Si_bridges": 42, "oxygens_on_one_Si": 12, "O_O_bonds": 0}, "structure_from_the_learned_potentials": {"cell_angstrom": [10.5, 10.5, 29.0], "elements": "Si Si O O Si O O Si O Si Si Si O O O O Si Si O O O O Si O O O O O Si O Si O O O O O Si O Si O Si O O O O O O O O O Si O Si Si Si Si O Si O O O O O Si Si O O O O O O Si O Hf O Hf O O O O O O O O O Hf O Hf Hf O O O O O O Hf Hf O Hf Hf O O O O O O Hf Hf O Hf Hf Hf O O Hf O Hf O O Hf O Hf O O Hf Hf O Hf O O O O O O Hf O O O O Hf O Hf O O O O Sr O Sr O Sr Eu O O Eu Sr Sr O O O Sr", "tags": "01100001000110100010110101011010010101101011100000010111000111101101010122212111112121121221121211112112222111212221222222221211222111221122111111111111111111111", "positions_angstrom": [[4.136, 7.156, 6.244], [7.4, 1.634, 13.002], [7.332, 3.846, 10.934], [8.192, 3.64, 8.562], [0.783, 10.255, 5.896], [3.46, 0.611, 8.928], [5.888, 6.121, 8.462], [3.991, 6.348, 13.437], [10.328, 5.417, 7.84], [1.398, 2.364, 6.389], [1.23, 7.497, 5.815], [5.912, 7.547, 11.681], [8.791, 2.193, 13.443], [1.045, 3.868, 5.965], [2.464, 2.82, 9.83], [9.166, 0.664, 8.761], [3.33, 0.616, 7.32], [4.938, 7.411, 8.859], [5.414, 6.335, 12.68], [4.761, 0.127, 6.781], [6.099, 2.747, 13.002], [2.29, 2.68, 13.799], [5.347, 4.935, 7.44], [2.975, 0.811, 11.584], [4.253, 4.158, 8.349], [5.722, 8.839, 12.658], [7.31, 9.97, 6.997], [1.293, 6.408, 9.952], [8.978, 6.981, 10.872], [4.71, 5.647, 6.124], [8.684, 3.956, 10.06], [0.608, 2.029, 7.77], [0.932, 1.259, 5.26], [0.948, 0.789, 10.046], [3.703, 7.352, 7.802], [3.393, 5.079, 10.672], [5.804, 9.42, 7.065], [4.92, 2.891, 10.524], [2.076, 4.238, 13.792], [8.168, 1.87, 6.615], [10.377, 1.63, 9.166], [9.794, 10.191, 6.492], [7.057, 0.503, 14.082], [7.093, 1.311, 11.399], [2.788, 6.903, 12.366], [0.265, 6.257, 5.371], [1.03, 7.616, 7.444], [5.348, 8.243, 5.997], [2.071, 10.156, 6.914], [5.714, 8.797, 8.569], [7.937, 3.423, 6.988], [9.871, 2.804, 10.217], [8.584, 0.428, 7.239], [2.554, 1.205, 10.135], [3.759, 3.774, 9.821], [2.077, 5.832, 11.271], [6.418, 3.913, 6.812], [10.377, 4.962, 6.278], [2.784, 7.264, 5.387], [4.769, 7.532, 10.471], [9.706, 7.459, 12.189], [9.238, 5.371, 10.532], [1.56, 0.181, 16.631], [0.256, 6.779, 8.609], [6.255, 2.742, 11.349], [7.353, 7.282, 11.003], [2.973, 2.084, 6.691], [9.55, 7.554, 9.384], [0.846, 8.879, 5.044], [1.368, 4.789, 12.36], [8.918, 4.305, 6.034], [0.516, 0.341, 15.375], [3.561, 0.307, 23.891], [10.181, 7.305, 22.428], [6.047, 2.056, 22.128], [8.608, 5.652, 19.637], [6.044, 5.554, 22.135], [4.273, 4.197, 16.589], [6.727, 2.794, 16.283], [6.833, 2.282, 19.05], [1.463, 4.842, 15.175], [4.502, 1.815, 18.03], [0.795, 9.053, 22.136], [2.039, 9.039, 18.418], [0.793, 5.556, 22.141], [0.809, 7.248, 18.477], [9.547, 1.574, 18.014], [2.268, 2.056, 23.52], [5.918, 0.37, 18.412], [8.809, 3.804, 23.896], [8.77, 2.06, 21.932], [4.739, 7.35, 20.324], [10.022, 7.207, 20.322], [3.523, 2.062, 21.936], [4.761, 0.314, 20.266], [10.18, 3.805, 22.425], [3.56, 5.826, 19.651], [7.224, 7.837, 15.244], [0.842, 0.287, 18.641], [8.636, 1.89, 19.765], [6.045, 9.054, 22.133], [2.259, 0.229, 20.131], [9.438, 3.759, 20.088], [3.521, 9.053, 21.939], [3.559, 3.805, 23.894], [8.767, 5.554, 21.94], [2.267, 5.554, 23.525], [3.374, 1.956, 19.745], [4.134, 6.639, 17.812], [6.168, 9.347, 14.679], [2.266, 9.054, 23.523], [8.799, 8.941, 19.866], [8.809, 0.308, 23.886], [8.808, 7.305, 23.898], [7.516, 9.053, 23.521], [7.578, 7.457, 19.536], [10.184, 0.305, 22.419], [6.368, 3.804, 23.946], [3.518, 5.554, 21.938], [7.518, 2.056, 23.516], [3.558, 7.304, 23.893], [4.933, 0.306, 22.422], [6.37, 0.307, 23.946], [1.118, 3.803, 23.952], [2.966, 5.716, 16.42], [7.516, 5.554, 23.523], [1.546, 7.34, 16.512], [5.823, 3.577, 17.804], [1.12, 0.306, 23.946], [1.118, 7.307, 23.956], [6.368, 7.306, 23.948], [1.211, 10.225, 14.043], [9.785, 5.894, 18.066], [1.699, 2.199, 18.725], [4.93, 3.805, 22.421], [8.77, 9.051, 21.938], [4.294, 3.873, 19.973], [4.636, 9.296, 18.121], [0.796, 2.057, 22.133], [4.93, 7.303, 22.422], [9.998, 0.33, 20.312], [3.472, 9.02, 19.847], [6.994, 5.059, 18.487], [2.012, 5.311, 18.219], [6.7, 10.312, 16.638], [10.067, 8.983, 18.341], [3.124, 9.419, 12.821], [9.626, 10.0, 15.575], [9.66, 7.811, 14.576], [7.517, 10.438, 19.562], [6.393, 7.342, 17.525], [8.375, 1.321, 15.905], [2.187, 7.224, 20.025], [3.639, 4.816, 13.808], [3.044, 9.013, 16.464], [4.488, 2.302, 14.929], [0.352, 3.637, 17.302], [3.842, 7.164, 14.847], [4.302, 10.029, 14.96], [0.029, 1.891, 15.404], [0.514, 1.72, 12.602]]}, "structure_after_r2SCAN": {"cell_angstrom": [10.5, 10.5, 29.0], "elements": "Si Si O O Si O O Si O Si Si Si O O O O Si Si O O O O Si O O O O O Si O Si O O O O O Si O Si O Si O O O O O O O O O Si O Si Si Si Si O Si O O O O O Si Si O O O O O O Si O Hf O Hf O O O O O O O O O Hf O Hf Hf O O O O O O Hf Hf O Hf Hf O O O O O O Hf Hf O Hf Hf Hf O O Hf O Hf O O Hf O Hf O O Hf Hf O Hf O O O O O O Hf O O O O Hf O Hf O O O O Sr O Sr O Sr Eu O O Eu Sr Sr O O O Sr", "tags": "01100001000110100010110101011010010101101011100000010111000111101101010122212111112121121221121211112112222111212221222222221211222111221122111111111111111111111", "positions_angstrom": [[4.136, 7.156, 6.244], [7.294, 1.426, 12.883], [7.358, 3.791, 10.956], [8.192, 3.64, 8.562], [0.783, 10.255, 5.896], [3.46, 0.611, 8.928], [5.888, 6.121, 8.462], [3.95, 6.056, 13.328], [10.328, 5.417, 7.84], [1.398, 2.364, 6.389], [1.23, 7.497, 5.815], [5.899, 7.318, 11.619], [8.678, 1.97, 13.378], [1.045, 3.868, 5.965], [2.446, 2.782, 9.83], [9.166, 0.664, 8.761], [3.33, 0.616, 7.32], [4.938, 7.411, 8.859], [5.364, 6.066, 12.545], [4.761, 0.127, 6.781], [6.034, 2.574, 12.916], [2.119, 2.433, 13.436], [5.347, 4.935, 7.44], [3.08, 0.715, 11.545], [4.253, 4.158, 8.349], [5.751, 8.594, 12.581], [7.31, 9.97, 6.997], [1.292, 6.423, 9.906], [8.956, 6.895, 10.826], [4.71, 5.647, 6.124], [8.698, 3.896, 10.065], [0.608, 2.029, 7.77], [0.932, 1.259, 5.26], [0.97, 0.729, 10.027], [3.703, 7.352, 7.802], [3.352, 5.045, 10.616], [5.804, 9.42, 7.065], [4.928, 2.882, 10.461], [1.924, 3.983, 13.543], [8.168, 1.87, 6.615], [10.401, 1.598, 9.164], [9.794, 10.191, 6.492], [6.946, 0.218, 13.853], [7.048, 1.228, 11.25], [2.749, 6.746, 12.349], [0.265, 6.257, 5.371], [1.03, 7.616, 7.444], [5.348, 8.243, 5.997], [2.071, 10.156, 6.914], [5.714, 8.797, 8.569], [7.937, 3.423, 6.988], [9.876, 2.742, 10.221], [8.584, 0.428, 7.239], [2.571, 1.176, 10.149], [3.738, 3.738, 9.796], [2.014, 5.757, 11.205], [6.418, 3.913, 6.812], [10.377, 4.962, 6.278], [2.784, 7.264, 5.387], [4.709, 7.475, 10.454], [9.635, 7.354, 12.169], [9.284, 5.309, 10.473], [1.44, -0.253, 16.46], [0.256, 6.779, 8.609], [6.252, 2.681, 11.282], [7.309, 7.061, 10.892], [2.973, 2.084, 6.691], [9.534, 7.537, 9.372], [0.846, 8.879, 5.044], [1.241, 4.697, 12.194], [8.918, 4.305, 6.034], [0.486, -0.072, 15.151], [3.499, -0.185, 23.563], [10.118, 6.813, 22.1], [5.985, 1.564, 21.799], [8.5, 5.176, 19.334], [5.982, 5.063, 21.807], [4.082, 3.732, 16.371], [6.555, 2.459, 15.942], [6.802, 1.791, 18.648], [1.305, 4.488, 14.953], [4.435, 1.33, 17.765], [0.733, 8.562, 21.807], [1.945, 8.544, 18.175], [0.731, 5.064, 21.813], [0.711, 6.789, 18.237], [9.515, 1.1, 17.764], [2.206, 1.564, 23.191], [5.852, -0.103, 18.174], [8.747, 3.312, 23.568], [8.708, 1.569, 21.604], [4.655, 6.853, 20.017], [9.924, 6.737, 20.004], [3.461, 1.57, 21.607], [4.697, -0.176, 19.968], [10.118, 3.313, 22.096], [3.439, 5.341, 19.4], [7.158, 7.443, 15.053], [0.774, -0.193, 18.42], [8.553, 1.402, 19.478], [5.983, 8.562, 21.804], [2.214, -0.257, 19.851], [9.332, 3.282, 19.75], [3.459, 8.561, 21.611], [3.496, 3.313, 23.566], [8.705, 5.062, 21.611], [2.204, 5.062, 23.196], [3.302, 1.467, 19.466], [3.987, 6.186, 17.587], [6.196, 9.045, 14.581], [2.204, 8.562, 23.195], [8.694, 8.461, 19.555], [8.747, -0.184, 23.558], [8.746, 6.813, 23.57], [7.453, 8.562, 23.192], [7.492, 6.982, 19.214], [10.121, -0.186, 22.091], [6.306, 3.312, 23.617], [3.456, 5.062, 21.61], [7.455, 1.564, 23.188], [3.496, 6.812, 23.564], [4.871, -0.186, 22.093], [6.308, -0.185, 23.617], [1.056, 3.312, 23.623], [2.835, 5.284, 16.201], [7.453, 5.062, 23.194], [1.399, 6.88, 16.261], [5.688, 3.106, 17.522], [1.058, -0.186, 23.618], [1.056, 6.815, 23.627], [6.305, 6.814, 23.62], [1.355, 9.863, 13.903], [9.667, 5.439, 17.769], [1.623, 1.732, 18.501], [4.868, 3.313, 22.092], [8.707, 8.559, 21.609], [4.224, 3.386, 19.677], [4.588, 8.824, 17.83], [0.733, 1.565, 21.804], [4.868, 6.811, 22.094], [9.915, -0.161, 20.014], [3.408, 8.517, 19.545], [6.869, 4.564, 18.245], [1.892, 4.865, 17.994], [6.72, 9.943, 16.423], [9.976, 8.518, 18.044], [3.245, 9.197, 12.57], [9.566, 9.627, 15.194], [9.634, 7.282, 14.592], [7.435, 9.986, 19.337], [6.253, 6.793, 17.228], [8.324, 1.026, 15.706], [2.097, 6.758, 19.778], [3.509, 4.528, 13.601], [2.952, 8.586, 16.172], [4.295, 1.909, 14.647], [0.29, 3.192, 17.112], [3.856, 6.761, 14.787], [4.321, 9.69, 14.76], [0.056, 1.492, 15.157], [0.323, 1.288, 12.539]]}, "run_times": ["melt and quench of 2 cells with the learned potential PET-MAD, 64 runs (161 atoms): 1,931 to 5,747 s each on 4 vCPUs (AMD EPYC, Intel Xeon).", "r²SCAN relaxation in VASP, 128 runs (161 atoms): 1,063 to 5,224 s each on 16 vCPUs (AMD EPYC, Intel Xeon).", "HSE06 single point in VASP, 4 runs (161 atoms): 1,303 to 2,457 s each on 16 vCPUs (AMD EPYC, Intel Xeon)."]}